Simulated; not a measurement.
{"formula": "ZrIn5", "space_group": "Cm", "property": "relaxed structure and formation energy", "method": {"name": "r²SCAN", "program": "dft", "known_error": "On alloys and other crystals with few anions or none in our tests, it missed measured formation enthalpies by 0.05 eV per atom and volumes by 1.5% on average. Its competing phases and elements may have used any of our builds. Put on one zero, their energies agreed within 0.13 meV per atom in nine of ten, but about one magnetic run in fifty ended in another state."}, "notes": ["A learned potential took the relaxation's first steps, and DFT finished it. No distortion of lower symmetry was looked for, except any that an order of spins or orbitals brings, so the crystal may be unstable against one.", "The hull is built from a list of measured and predicted phases of these elements, in the same method. Most of those were relaxed by a learned potential and then loosely by DFT, which in a few left the potential's cell as it was.", "In our tests the cohesive energies of 22 transition metals missed by 0.4 eV per atom on average, and a compound carries its elements' errors in proportion.", "The states at the Fermi level are averaged over about 0.1 eV.", "A label such as In1 counts that element's sites, in the structure's order.", "The formation energy is relative to ω-Zr (lower in r²SCAN than its usual form) and tetragonal In.", "Our list of phases has no other structure of this formula, so none was compared."], "caution": "Some of these results are doubtful; see the notes after them.", "values": {"formation_energy_eV_per_atom": -0.126, "energy_above_hull_meV_per_atom": 119, "cohesive_energy_eV_per_atom": 3.07, "band_gap_eV": 0.0, "states_at_fermi_level_per_eV_per_atom": 0.48, "unenhanced_sommerfeld_coefficient_mJ_per_K2_per_mol_of_atoms": 1.14, "density_g_per_cm3": 7.62, "volume_Å3_per_atom": 24.17, "magnetic_order": "none", "dimensions_of_bonding": 3, "is_polar": true, "nearest_neighbours_Å": {"In–In": 3.06, "Zr–In": 3.1}, "neighbours": {"Zr": "10 In at 3.10 to 3.25 Å and 2 Zr at 3.29 Å [anticuboctahedron]", "In1": "10 In at 3.07 to 3.53 Å and 1 Zr at 3.16 Å", "In2": "2 Zr at 3.10 Å and 9 In at 3.13 to 3.29 Å", "In3": "9 In at 3.06 to 3.38 Å and 2 Zr at 3.17 Å", "In4": "9 In at 3.06 to 3.53 Å and 2 Zr at 3.25 Å", "In5": "9 In at 3.15 to 3.30 Å and 3 Zr (2 at 3.17 and 1 at 3.24 Å) [anticuboctahedron]"}, "lowest_mixture_of_other_formulas": [{"formula": "ZrIn6", "space_group": "P6_3/mmc", "share_of_atoms": 0.778, "formation_energy_eV_per_atom": -0.219, "structure_is_from": "our own calculations"}, {"formula": "ZrIn3", "space_group": "I4/mmm", "share_of_atoms": 0.222, "formation_energy_eV_per_atom": -0.335, "structure_is_from": "the Materials Project"}], "energy_above_that_mixture_meV_per_atom": 119}, "structure": {"cell": {"a": 11.862, "b": 3.29, "c": 8.13, "beta": 113.91}, "sites": [["Zr", "2a", 0, 0, 0], ["In", "2a", 0.0157, 0, 0.6213], ["In", "2a", 0.302, 0, 0.6974], ["In", "2a", 0.4244, 0, 0.2722], ["In", "2a", 0.6976, 0, 0.3399], ["In", "2a", 0.7183, 0, 0.9658]], "relaxed_in": "r²SCAN", "before_relaxation": {"source": "a calculated one from the Alexandria database", "space_group": "Cm", "cell": {"a": 11.815, "b": 3.339, "c": 8.214, "beta": 113.66}, "sites": [["Zr", "2a", 0, 0, 0], ["In", "2a", 0.0172, 0, 0.6199], ["In", "2a", 0.3043, 0, 0.6977], ["In", "2a", 0.4242, 0, 0.2697], ["In", "2a", 0.7001, 0, 0.3395], ["In", "2a", 0.718, 0, 0.9633]]}}, "notes_on_the_results": {"notes": ["In a separate calculation of its elastic constants at 0 K, a strain lowered the structure's energy, so it came out mechanically unstable. These values are for it undistorted.", "No lower state came from starting with parallel or opposed spins."]}, "run_times": {"relaxation_and_ground_state": ["The learned potential PET-MAD, first guess at the structure, which DFT may not use (6 atoms): 14 s on 4 vCPUs (AMD EPYC).", "r²SCAN single point, 7 runs (6 atoms): from 14 s (288 k-points, light settings) to 28 s (240 k-points, spin-polarised, light settings) on 4 vCPUs (Intel Xeon), summing to 2.4 min.", "r²SCAN single point, 5 runs: from 10 s (12 atoms, 120 k-points, spin-polarised, light settings) to 32 s (6 atoms, 735 k-points) on 16 vCPUs (Intel Xeon), summing to 98 s.", "r²SCAN relaxation, 2 runs (6 atoms): 10 s (735 k-points, 4 steps) and 18 s (288 k-points, 6 steps) on 16 vCPUs.", "r²SCAN single point with band energies (6 atoms, 288 k-points, bands at 424 k-points): 21 s on 16 vCPUs (Intel Xeon).", "Together these used 50 vCPU-minutes."]}}